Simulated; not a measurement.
{"material": "amorphous Ta₄₁Hf₂₇Zr₂₇Al₅ oxide", "nominal_atomic_percent": {"Al": 1.57, "Hf": 8.49, "O": 68.55, "Ta": 12.89, "Zr": 8.49}, "how_its_cells_were_made": "The learned potential PET-MAD-S 1.6 cooled 6 melts of about 101 atoms (starting temperature 4200 to 4500 K) at 92 to 99 K/ps, with its pressure corrected to DFT's, to 45% of their starting temperature, and then to 300 K in a few ps. VASP, in r²SCAN+rVV10 without spin, then relaxed each glass's atoms and volume at 0 K. Springs kept the hot anions from pairing. So fast a quench leaves more disorder than a real glass has, and the composition may really crystallise or unmix.", "cells": 6, "density": {"method": "The volume that VASP's r²SCAN+rVV10 gave after the learned potential's quench.", "known_error": "It was 4% from the measured density (root mean square) in 45 oxide glasses and dense films.", "g_per_cm3": 7.58}, "thermal_conductivity": {"method": "Calculated by the harmonic theory of Allen and Feldman, in r²SCAN+rVV10 without spin, by our plane-wave PAW DFT code. That relaxed each cell's atoms again at its volume, to 0.003 eV/Å, and found its force constants by perturbation theory, at 500 eV and Γ. They were interpolated to 4×4×4 wavevectors, with the long-ranged forces of the Born charges. A mode's diffusivity sums its couplings to the others by the heat flux, and we gave that sum's delta function a Gaussian's standard deviation of 1.1 to 1.2 meV, which is four spacings of the lower half of the modes. The modes have Bose–Einstein statistics, and the structure is frozen at every temperature. Anharmonicity, the long free paths of sound waves, any electrons' heat and a film's interfaces are left out.", "known_error": "It usually reads low, and it failed its check on films. For about 55 bulk oxide glasses at room temperature, it gave a median 0.8 of the measured value, and 0.65 to 1.1 for eight in ten. About a quarter of those were measured as diffusivities, which we multiplied by our own heat capacities. For 19 oxide and nitride films the median was 0.8 too, but that range was 0.5 to 1.6, and it predicted the changes between one laboratory's films no better than assuming none. In–Zn and In–Ga–Zn oxides read 0.45 to 0.75, and no oxide of Hf or Zr could be checked. Other temperatures are nearly unchecked, and the cold values can be much lower still, as Si₃N₄'s was at 100 K.", "numerical_tests": "In tests on three to fourteen oxide cells each, other k-points, a higher cutoff or HSE06 moved the value at 300 K by under 2%. Twice the atoms moved Al₂O₃'s by 2%, and SiO₂'s by −1 ± 8%. VASP's force constants, with our own sum, agreed within 3% in two cells.", "cautions": ["Some of these results are doubtful; see the notes after them."], "at_300_k_w_per_m_k": 0.832, "its_standard_error_over_the_cells": 0.02, "by_cell_at_300_k_w_per_m_k": {"1": 0.906, "2": 0.753, "3": 0.84, "4": 0.813, "5": 0.811, "6": 0.871}, "thermal_diffusivity_at_300_k_mm2_per_s": 0.341, "by_temperature_w_per_m_k": {"100 K": 0.405, "150 K": 0.563, "200 K": 0.681, "250 K": 0.768, "300 K": 0.832, "400 K": 0.914, "500 K": 0.961, "600 K": 0.99}, "notes_on_the_results": {"cautions": ["In cell 3, some interpolated modes away from Γ are imaginary, and are left out."]}}, "minimum_thermal_conductivity": {"method": "Cahill and Pohl's formula, for comparison, with the speeds of sound from Voigt's averages of VASP's r²SCAN+rVV10 elastic constants. For those a learned potential proposed how the ions follow a strain.", "known_error": "For about 75 oxides and nitrides, the value at 300 K was a median 1.0 times the measured one, and 0.7 to 1.6 for eight in ten. Such cells' Young's moduli average about a fifth under the measured ones, so the speeds are probably a tenth low.", "longitudinal_and_transverse_speeds_km_per_s": [4.71, 2.47], "at_300_k_w_per_m_k": 0.9, "at_high_temperature_w_per_m_k": 0.99}, "thermodynamics": {"method": "Our harmonic sums over the same r²SCAN+rVV10 modes of our DFT code, at constant volume.", "known_error": "They weren't checked against measurements. They leave out anharmonicity, expansion, the glass transition and the configurational entropy.", "heat_capacity_j_per_g_k": {"100 K": 0.133, "150 K": 0.2, "200 K": 0.253, "250 K": 0.292, "300 K": 0.322, "400 K": 0.361, "500 K": 0.383, "600 K": 0.397}, "vibrational_entropy_at_300_k_j_per_k_and_mole_of_atoms": 19.6, "zero_point_energy_mev_per_atom": 70.7}, "vibrations": {"method": "Our sums over the same harmonic r²SCAN+rVV10 modes and Allen–Feldman diffusivities of our DFT code, with the cells pooled. A participation ratio is 1 where all atoms share a mode's energy equally.", "known_error": "They weren't checked against measurements. In four cells of various glasses, VASP's wavenumbers agreed within about 5 cm⁻¹ (root mean square). So small a cell describes the lowest band poorly, and overstates a localised mode's participation ratio.", "columns": ["per cent of the modes", "their mean diffusivity in mm²/s", "per cent of the conductivity at 300 K", "their mean participation ratio at Γ", "per cent of the infrared intensity at Γ, by the Born charges of every cell"], "by_wavenumber_per_cm": {"0 to 100": [9.2, 0.546, 19.7, 0.23, 0.8], "100 to 200": [17.7, 0.374, 25.0, 0.32, 4.9], "200 to 300": [16.7, 0.303, 17.8, 0.38, 16.2], "300 to 400": [14.1, 0.308, 13.6, 0.37, 20.1], "400 to 500": [13.0, 0.269, 9.5, 0.32, 18.3], "500 to 600": [10.1, 0.26, 6.0, 0.25, 15.9], "600 to 700": [8.1, 0.296, 4.5, 0.24, 12.4], "700 to 800": [5.1, 0.348, 2.7, 0.24, 5.6], "800 to 900": [4.0, 0.21, 1.0, 0.14, 3.7], "900 to 1000": [1.8, 0.108, 0.2, 0.07, 1.6], "1000 to 1100": [0.2, 0.037, 0.0, 0.02, 0.4]}}, "dielectric_response": {"method": "Perturbation theory in r²SCAN+rVV10 by our DFT code, on a shifted 2×2×2 mesh, with the ions' part from the harmonic modes at Γ. One soft mode can dominate that part in a cell, so these are medians over every cell.", "known_error": "These weren't themselves checked against measurements. In 356 oxide cells both constants were a median 2% above those of a method in VASP, whose static constant erred by about 25% against measured oxides. That one was 1.6 to 1.8 times too high for five of nine films with much La or Zr, and only 0.4 to 0.6 of the four highest measured constants, those of Nb₂O₅, SrTa₂O₆, LaLuO₃ and a bismuth borate.", "electronic_dielectric_constant": 4.45, "static_dielectric_constant": 21.9, "mean_born_charges_e": {"Al": 3.28, "Hf": 5.21, "O": -2.49, "Ta": 5.95, "Zr": 5.28}}, "run_times": ["r²SCAN+rVV10 relaxation, perturbation theory with a field and Allen–Feldman sums in our DFT code, 6 runs (99 to 102 atoms): 582 to 709 s each on 16 vCPUs (AMD EPYC)."]}